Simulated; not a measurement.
{"formula": "La3MgAl8", "space_group": "R3m", "property": "plasma frequency and Fermi velocity", "method": {"name": "r²SCAN", "program": "The DFT code and BoltzTraP2 26.3.1", "known_error": "In our tests on 28 metals, its plasma frequencies missed the measured ones by 13% in the median and were mostly too high, most of all in the magnets Fe and FeSn, at 1.7 and 2.6 times the measured."}, "notes": ["BoltzTraP2 interpolated the bands from 663 irreducible k-points. The sums over the Fermi surface are at 300 K, without spin–orbit coupling. The plasma frequency is Drude's, unscreened. All electrons are taken to have one mean free path λ, which isn't calculated. Correlations that make electrons heavier are left out."], "structure": {"cell": {"a": 5.668, "c": 27.922}, "sites": [["La", "3a", 0, 0, 0], ["La", "3a", 0, 0, 0.1279], ["La", "3a", 0, 0, 0.5037], ["Mg", "3a", 0, 0, 0.6259], ["Al", "3a", 0, 0, 0.3139], ["Al", "3a", 0, 0, 0.8144], ["Al", "9b", 0.1667, 0.8333, 0.3961], ["Al", "9b", 0.1672, 0.8328, 0.8984]], "relaxed_in": "r²SCAN", "starting_structure": "a calculated one from the Alexandria database"}, "values": {"plasma_frequency_eV": 2.61, "rms_fermi_velocity_1e5_m_per_s": 2.93, "resistivity_times_mean_free_path_1e-16_ohm_m2": 23.9, "lowest_plasma_frequency_eV": 2.53, "highest_plasma_frequency_eV": 2.65, "resistivity_times_mean_free_path_along_best_axis_1e-16_ohm_m2": 23.2, "resistivity_times_mean_free_path_along_worst_axis_1e-16_ohm_m2": 25.5}, "ground_state": {"method": "r²SCAN", "program": "dft", "energy_above_hull_meV_per_atom": 62, "magnetic_order": "none"}, "notes_on_the_results": {"notes": ["The plasma frequency is 2.65 eV in the ab plane and 2.53 along c, with a root mean square of 2.61. On their own k-mesh, these sums have 0.65 states per eV and atom at the Fermi level.", "The resistivity times λ is 23.2 × 10⁻¹⁶ Ω m² in the ab plane and 25.5 along c, with a harmonic mean of 23.9."]}, "run_times": {"this_property": ["r²SCAN single point with band energies (12 atoms, 196 k-points, bands at 35 k-points): 21 s on 4 vCPUs (AMD EPYC).", "r²SCAN single point with band energies, 6 runs (12 atoms, 196 k-points): from 13 s (bands at 98 k-points) to 33 s (bands at 663 k-points) on 16 vCPUs (AMD EPYC), summing to 2.1 min.", "BoltzTraP2, band interpolation and Boltzmann transport, 4 runs (12 atoms, 8 bands): from 3 s (213 irreducible k-points) to 7 s (663 irreducible k-points) on 4 vCPUs (AMD EPYC), summing to 18 s.", "Together these used 36 vCPU-minutes."]}}